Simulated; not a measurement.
{"formula": "Ca5SeS4", "space_group": "C2/m", "property": "point defect", "of": {"defect": "F on Se's site"}, "method": {"name": "r²SCAN supercell at one k-point, searched from several starting structures in PBEsol, corrected for its size, and set against HSE06's band edges", "program": "VASP 6.6.1, with our DFT code for the band edges and the permittivity, and pydefect 0.10.1 for the correction"}, "notes": ["Charges from +1 to −1 were calculated, in a supercell of 50 atoms whose images lie 10.0 Å apart. There, at one mean-value k-point, away from Γ, VASP relaxed eleven defect structures with PBEsol, and then, with r²SCAN, the best at each charge that the defect held. A relaxation stops, often at its first step in the second functional, once it is predicted to gain under 4 meV more in the first or 8 meV in the second, and that gain is counted. One that runs out of steps may have up to 50 meV left. The size correction (after Kumagai and Oba) uses a static permittivity of 10.9 to 11.0 by axis.", "The remaining notes are on the crystal's structure and ground state.", "The gap in r²SCAN is typically 20 to 30% too narrow, by our tests."], "caution": "Some of these results are doubtful; see the notes after them.", "structure": {"cell": {"a": 13.471, "b": 4.06, "c": 9.952, "beta": 119.5}, "sites": [["Ca", "2a", 0, 0, 0], ["Ca", "4i", 0.2022, 0, 0.805], ["Ca", "4i", 0.3968, 0, 0.6038], ["Se", "2c", 0, 0, 0.5], ["S", "4i", 0.2004, 0, 0.298], ["S", "4i", 0.4006, 0, 0.0993]], "relaxed_in": "r²SCAN", "starting_structure": "a calculated one from the Alexandria database"}, "values": {"host_band_gap_eV": 3.23, "stable_charges": [1, 0], "transition_levels": [{"charges": "+1/0", "above_valence_band_eV": 3.18, "below_conduction_band_eV": 0.05, "kind": "shallow donor"}], "formation_energy_with_fermi_level_at_valence_band_top_eV": {"+1": -2.0, "0": 1.19}, "formation_energy_with_fermi_level_in_mid_gap_eV": -0.38, "growth_for_these_energies": {"favours_the_defect": "most", "chemical_potentials_from_elements_at_0_K_eV": {"F": -6.37, "Se": -4.65}, "in_equilibrium_with": ["the phases into which the crystal would decompose, in its place", "elemental Ca", "solid CaSe from the Materials Project", "solid CaF₂ from the Materials Project"]}}, "ground_state": {"method": "r²SCAN", "program": "our DFT code", "energy_above_hull_meV_per_atom": 6, "magnetic_order": "none"}, "notes_on_the_results": {"notes": ["Aligned by the mean electrostatic potential, HSE06's valence-band top lies 0.36 eV below r²SCAN's, and its conduction-band bottom 0.21 eV above r²SCAN's, whose gap is 2.66 eV with the supercell's settings. Unless it is said below, a deep level stays put while those edges move, so its depth changes by that edge's shift.", "The level (+1/0) is shallow: no deeper state of its electron was found by a search that began in PBEsol, and a hydrogen-like model with a calculated band mass of 0.42 free-electron masses binds it by roughly 0.048 eV.", "At a charge of +1, it has 3 Ca at 2.42 Å, where Se had 6 Ca at 2.92 Å (of which 3 Ca are now 3.53 to 3.58 Å away), and lies 0.8 Å off the site.", "These energies put the crystal 6 meV per atom above its competing phases of other formulas, which is within the functional's error, so it is taken as level with them, which narrows the chemical potentials' range or fixes them.", "At a charge of −1 the extra electrons spread widely from each of the search's usual starting structures that settled in PBEsol, whose conduction band lies too low. So four distorted starting structures were relaxed again at a k-point where that band lies 0.67 eV higher. None gave a settled structure with those electrons localised in the gap. A DX centre isn't ruled out.", "F₂ is taken as no richer than at 1000 K and 1 bar, and all else is at 0 K. With the Fermi level less than 2.00 eV above the valence-band top its energy is below zero, so it would form until it had pushed the Fermi level back.", "Only the nearest neighbours are listed, so longer bonds may be left out. HSE06 often makes so wide a gap too narrow, by a few tenths of an eV or, in the widest, by over 2 eV, so levels may lie further from one edge or both than is given, and one just inside the true gap may be missed. The edges' error also passes into the formation energies of charged states, and of those with a shallow or localised carrier."], "on_the_method": {"known_error": "Twenty donors' levels were 0.15 eV from measured ones on average, but the seven deeper than 0.1 eV were 0.4 off and the worst 1.4; formation energies were 0.5 eV off for Schottky and Frenkel pairs, nearly all in halides, and a like calculation of neutral oxygen vacancies was 0.8 eV off."}}, "run_times": {"this_property": ["Our DFT code, r²SCAN single point (10 atoms, 48 k-points): 5 s on 4 vCPUs (AMD EPYC).", "Our DFT code, HSE06 single point with band energies (10 atoms, 54 k-points, bands at 2 k-points): 95 s on 16 vCPUs (AMD EPYC).", "Our DFT code, r²SCAN single point with band energies (10 atoms, 108 k-points, bands at 4 k-points): 15 s on 4 vCPUs (AMD EPYC).", "Our DFT code, r²SCAN DFPT Γ-point phonons, permittivity and Born charges with their ground state (10 atoms, 48 k-points, further k-points of its own for the field's response): 38 s on 16 vCPUs (AMD EPYC).", "pydefect, finite-size charge corrections, 9 runs: 2 s each on 4 vCPUs (Intel Xeon), summing to 18 s.", "Its runs, timed or not, include those on the perfect crystal, and any on an element, but not those behind its hull of competing phases."]}}